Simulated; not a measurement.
{"formula": "NiRh4Zn5", "space_group": "P4/mmm", "property": "orbital make-up of the electronic states", "method": {"name": "r²SCAN, with Löwdin's projections of the states", "program": "our DFT code", "known_error": "In our tests on 61 crystals, our DFT code and VASP agreed within 0.05 eV on a centre and 1 point on a share nine times in ten, but another choice of orbitals often changes a share by 10 to 60% of itself, and typically moves a centre by 0.1 eV, or by 0.3 for an early metal's d and 0.7 for a metal's p."}, "notes": ["Our DFT code projects the states on free atoms' orbitals, made orthogonal by Löwdin's method, and our own script averages over energy, so counts and shares are approximate.", "A shell's centre is the mean energy of the middle 80% of its filled states, over all its element's atoms, and its marks are the means around their 10% and 90% points. Its count includes its share of the bonds, so a formally empty shell has one too.", "In our tests against measurement (in arXiv:1505.05245 and arXiv:2007.11150), r²SCAN put the d states of Zn and Cd 1.6 to 3.2 eV too high.", "Energies are from the Fermi level, and states are counted down to −12 eV, or −17 for Zn 3d. A shell may have gaps between its marks, so its centre is a mean and needn't be a level. Weight in a distant band can pull a mark far out, and the centre too.", "Densities of states are of both spins, and are converged to about 5%, except beside narrow peaks and in dips. Those at the Fermi level are averaged over about 0.1 eV, so beside a steep edge they take in its tail.", "The rest of the states lies in shells that aren't named, such as most elements' outer s, or in no orbital, as between the atoms. Most metals' empty p shells aren't projected on, so their neighbours' counts and shares take in part of that weight."], "structure": {"cell": {"a": 2.969, "c": 14.71}, "sites": [["Ni", "1a", 0, 0, 0], ["Rh", "2g", 0, 0, 0.1925], ["Rh", "2g", 0, 0, 0.398], ["Zn", "1d", 0.5, 0.5, 0.5], ["Zn", "2h", 0.5, 0.5, 0.0924], ["Zn", "2h", 0.5, 0.5, 0.2955]], "relaxed_in": "r²SCAN", "starting_structure": "a calculated one from the Alexandria database"}, "values": {"filled_shells": {"Ni 3d": {"electrons_per_atom": 9.1, "centre_eV": -1.49, "lower_mark_eV": -3.1, "upper_mark_eV": -0.6}, "Rh 4d": {"electrons_per_atom": 8.7, "centre_eV": -1.97, "lower_mark_eV": -4.7, "upper_mark_eV": -0.5}, "Zn 3d": {"electrons_per_atom": 10.0, "centre_eV": -6.82, "lower_mark_eV": -7.3, "upper_mark_eV": -5.9}}, "states_at_the_fermi_level_per_eV_per_atom": 0.41, "mean_states_per_eV_per_atom_in_ranges_from_the_fermi_level": {"−1.5 to 0 eV": 1.41, "−0.3 to 0 eV": 0.69, "0 to 0.3 eV": 0.38, "0 to 1.5 eV": 0.27}, "shares_at_the_fermi_level_percent": {"Rh 4d": 62, "Ni 3d": 12, "Zn 3d": 2, "the rest": 24}, "states_at_the_fermi_level_per_eV_per_atom_of_its_element": {"Ni 3d": 0.51, "Rh 4d": 0.64, "Zn 3d": 0.019}}, "ground_state": {"method": "r²SCAN", "program": "our DFT code", "energy_above_hull_meV_per_atom": 4, "magnetic_order": "none"}, "notes_on_the_results": {"notes": ["Within 1.5 eV of the Fermi level the density of states, per eV and atom and averaged over about 0.1 eV, is highest (1.81) at −0.75 eV. Within 1.5 eV of the Fermi level it is lowest (0.21) at +0.85 eV."]}, "run_times": {"this_property": ["Our DFT code, r²SCAN single point with density of states (10 atoms, 432 k-points, 2,420-point k-mesh for the density of states): 17 s on 16 vCPUs (AMD EPYC)."]}}